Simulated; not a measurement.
{"formula": "Ag4Te2SeS5", "space_group": "Amm2", "property": "band gap", "method": {"name": "HSE06, without phonons or spin–orbit coupling, but for the values that name the coupling", "program": "dft", "known_error": "In our tests HSE06 closed several narrow gaps, of up to 0.3 eV, and an optical one of 0.75 eV. A zero can also be false where the real crystal has a lower symmetry."}, "notes": ["The calculation keeps the crystal's symmetry, so it could miss a gap that needs orbitals or charges to order, or atoms to pair."], "caution": "The crystal's structure or ground state is in some doubt; see the notes after the results.", "values": {"band_gap_eV": 0.0, "band_gap_with_spin_orbit_eV": 0.0}, "structure": {"cell": {"a": 7.75, "b": 17.143, "c": 4.435}, "sites": [["Ag", "4c", 0.2828, 0, 0], ["Ag", "4d", 0, 0.1099, 0.3215], ["Te", "4e", 0.5, 0.1581, 0.3981], ["Se", "2a", 0, 0, 0.7021], ["S", "2b", 0.5, 0, 0.4476], ["S", "8f", 0.2687, 0.1499, 0.0469]], "relaxed_in": "r²SCAN+rVV10", "starting_structure": "a calculated one from the Alexandria database"}, "ground_state": {"method": "r²SCAN+rVV10", "program": "dft", "energy_above_hull_meV_per_atom": 85, "band_gap_eV": 0.0, "band_gap_with_spin_orbit_eV": 0.0, "magnetic_order": "none"}, "notes_on_the_results": {"notes": ["When HSE06 is made self-consistent with spin–orbit coupling, there is still no gap.", "The remaining notes are on the crystal's structure and ground state.", "The crystal's relaxation moved far from the starting structure."]}, "run_times": {"this_property": ["HSE06 single point with band energies (12 atoms, 48 k-points, bands at 5 k-points): 39 s on 16 vCPUs (AMD EPYC).", "HSE06 single point (12 atoms, 48 k-points): 26 s on 16 vCPUs (AMD EPYC).", "r²SCAN+SOC single point with band energies (12 atoms, 120 k-points, with a search for the band edges over many further k-points): 83 s on 16 vCPUs (AMD EPYC).", "HSE06+SOC single point with band energies (12 atoms, 48 k-points, bands at 3 k-points): 4.8 min on 32 vCPUs (AMD EPYC).", "r²SCAN single point (12 atoms, 45 k-points): 12 s on 4 vCPUs (AMD EPYC).", "r²SCAN single point (12 atoms, 360 k-points): 19 s on 16 vCPUs (AMD EPYC).", "r²SCAN single point with band energies (12 atoms, 160 k-points, bands at 152 k-points): 27 s on 16 vCPUs (AMD EPYC).", "Together these used 3.5 vCPU-hours."]}}